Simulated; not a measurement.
{"formula": "Eu9MgB20O41S2", "space_group": "P6_3/m", "property": "band gap", "units": {"band gap": "eV"}, "notes": ["A calculated gap leaves out vibrations, spin–orbit coupling and excitons, unless its method names them. A gap of 0 means none, or one under 0.05 eV.", "The starting structure is a measured one from the Crystallography Open Database, with 146 atoms in the primitive cell.", "Each ground state has the lowest of a few collinear magnetic orders, which needn't be the real crystal's.", "A method without structure_from relaxed the crystal itself. Its time sums all of its runs on this crystal, with any search of magnetic orders. A method with structure_from starts from that ground state, whose runs its time leaves out, and so does one with relaxed_again_from, which then relaxes the crystal by its own method. Runs on elements and free atoms, which many crystals share, are mostly left out too. Machines differ, so like runs' times can differ severalfold. K-points are counted before symmetry."], "notes_on_several_methods": [{"methods": ["LDA", "BLYP", "PBE", "PBEsol", "revPBE", "RPBE", "PBE+D3", "revPBE+D3", "r²SCAN", "r²SCAN+D3", "r²SCAN+D4", "r²SCAN+rVV10"], "note": "The ground state's runs didn't search the filling of the open d or f shell, so a state of lower energy, perhaps with a gap, may have been missed."}], "calculated": {"the local density approximation": [{"method": "LDA", "program": "our DFT code", "values": {"band gap": 0.0}, "magnetic_order": "ferromagnetic, undecided", "vCPU_hours": 119, "longest_run": "Our DFT code, LDA single point (146 atoms, 32 k-points, spin-polarised, light settings): 12 min on 16 vCPUs (Intel Xeon)"}], "GGAs": [{"method": "BLYP", "program": "our DFT code", "values": {"band gap": 0.0}, "magnetic_order": "ferromagnetic, undecided", "vCPU_hours": 133, "longest_run": "Our DFT code, BLYP single point (146 atoms, 32 k-points, spin-polarised, light settings): 16 min on 16 vCPUs (Intel Xeon)"}, {"method": "PBE", "program": "our DFT code", "caution": "Some of these results are doubtful; see the notes after them.", "values": {"band gap": 0.0}, "magnetic_order": "ferromagnetic, undecided", "vCPU_hours": 127, "longest_run": "Our DFT code, PBE single point with band energies (146 atoms, 72 k-points, bands at 48 k-points, spin-polarised): 24 min on 16 vCPUs (Intel Xeon)", "notes_on_the_results": {"notes": ["PBE also puts its one empty majority-spin 4f level at or just above the Fermi level, which closes any real gap or makes it far too narrow.", "The density of states at the Fermi level, averaged over about 0.1 eV, is 0.98 per eV per atom. Its spin polarisation is 100%, in favour of the majority spin. It is a half-metal: the minority spin has a gap of 4.18 eV, with the Fermi level 0.65 eV above the gap's lower edge. But PBE puts europium's filled 4f states too high, which often closes a gap, and makes what is said of the two spins unreliable."]}}, {"method": "PBEsol", "program": "our DFT code", "notes": ["PBEsol puts Eu's filled 4f levels too high, which narrows the gap of a compound of divalent Eu or closes it, and its volume can be 10% too small."], "values": {"band gap": 0.0}, "magnetic_order": "ferromagnetic, undecided", "vCPU_hours": 121, "longest_run": "Our DFT code, PBEsol single point (146 atoms, 32 k-points, spin-polarised, light settings): 13 min on 16 vCPUs (Intel Xeon)"}, {"method": "revPBE", "program": "our DFT code", "values": {"band gap": 0.0}, "magnetic_order": "ferromagnetic, undecided", "vCPU_hours": 112, "longest_run": "Our DFT code, revPBE single point (146 atoms, 32 k-points, spin-polarised, light settings): 13 min on 16 vCPUs (Intel Xeon)"}, {"method": "RPBE", "program": "our DFT code", "caution": "Some of these results are doubtful; see the notes after them.", "values": {"band gap": 0.0}, "magnetic_order": "ferromagnetic, undecided", "vCPU_hours": 136, "longest_run": "Our DFT code, RPBE single point (146 atoms, 32 k-points, spin-polarised, light settings): 14 min on 16 vCPUs (Intel Xeon)", "notes_on_the_results": {"notes": ["Its relaxation moved far from the starting structure, so its bonding may differ from the real crystal's."]}}], "GGAs with dispersion forces": [{"method": "PBE+D3", "program": "our DFT code", "caution": "Some of these results are doubtful; see the notes after them.", "values": {"band gap": 0.0}, "magnetic_order": "ferromagnetic, undecided", "vCPU_hours": 114, "longest_run": "Our DFT code, PBE+D3 single point (146 atoms, 32 k-points, spin-polarised, light settings): 13 min on 16 vCPUs (Intel Xeon)", "notes_on_the_results": {"notes": ["PBE+D3 also puts its one empty majority-spin 4f level at or just above the Fermi level, which closes any real gap or makes it far too narrow.", "The density of states at the Fermi level, averaged over about 0.1 eV, is 0.99 per eV per atom. Its spin polarisation is 100%, in favour of the majority spin. It is a half-metal: the minority spin has a gap of 4.20 eV, with the Fermi level 0.72 eV above the gap's lower edge. But PBE puts europium's filled 4f states too high, which often closes a gap, and makes what is said of the two spins unreliable."]}}, {"method": "revPBE+D3", "program": "our DFT code", "values": {"band gap": 0.0}, "magnetic_order": "ferromagnetic, undecided", "vCPU_hours": 119, "longest_run": "Our DFT code, revPBE+D3 single point (146 atoms, 32 k-points, spin-polarised, light settings): 13 min on 16 vCPUs (Intel Xeon)"}], "meta-GGAs": [{"method": "r²SCAN", "program": "our DFT code", "caution": "Some of these results are doubtful; see the notes after them.", "values": {"band gap": 0.0}, "magnetic_order": "ferromagnetic, undecided", "vCPU_hours": 128, "longest_run": "Our DFT code, r²SCAN single point with band energies (146 atoms, 72 k-points, bands at 48 k-points, spin-polarised): 14 min on 16 vCPUs (AMD EPYC)", "notes_on_the_results": {"notes": ["r²SCAN also puts its one empty majority-spin 4f level at or just above the Fermi level, which closes any real gap or makes it far too narrow.", "The density of states at the Fermi level, averaged over about 0.1 eV, is 0.57 per eV per atom. Its spin polarisation is 100%, in favour of the majority spin. It is a half-metal: the minority spin has a gap of 4.48 eV, with the Fermi level 0.84 eV above the gap's lower edge. But r²SCAN puts europium's filled 4f states too high, which often closes a gap, and makes what is said of the two spins unreliable."]}}, {"method": "r²SCAN+D3", "program": "our DFT code", "caution": "Some of these results are doubtful; see the notes after them.", "values": {"band gap": 0.0}, "magnetic_order": "ferromagnetic, undecided", "vCPU_hours": 154, "longest_run": "Our DFT code, r²SCAN+D3 single point (146 atoms, 32 k-points, spin-polarised, light settings): 23 min on 16 vCPUs (Intel Xeon)", "notes_on_the_results": {"notes": ["r²SCAN+D3 also puts its one empty majority-spin 4f level at or just above the Fermi level, which closes any real gap or makes it far too narrow.", "The density of states at the Fermi level, averaged over about 0.1 eV, is 0.57 per eV per atom. Its spin polarisation is 100%, in favour of the majority spin. It is a half-metal: the minority spin has a gap of 4.49 eV, with the Fermi level 0.88 eV above the gap's lower edge. But r²SCAN puts europium's filled 4f states too high, which often closes a gap, and makes what is said of the two spins unreliable."]}}, {"method": "r²SCAN+D4", "program": "our DFT code", "caution": "Some of these results are doubtful; see the notes after them.", "values": {"band gap": 0.0}, "magnetic_order": "ferromagnetic, undecided", "vCPU_hours": 137, "longest_run": "Our DFT code, r²SCAN+D4 single point (146 atoms, 32 k-points, spin-polarised, light settings): 18 min on 16 vCPUs (Intel Xeon)", "notes_on_the_results": {"notes": ["r²SCAN+D4 also puts its one empty majority-spin 4f level at or just above the Fermi level, which closes any real gap or makes it far too narrow.", "The density of states at the Fermi level, averaged over about 0.1 eV, is 0.57 per eV per atom. Its spin polarisation is 100%, in favour of the majority spin. It is a half-metal: the minority spin has a gap of 4.48 eV, with the Fermi level 0.87 eV above the gap's lower edge. But r²SCAN puts europium's filled 4f states too high, which often closes a gap, and makes what is said of the two spins unreliable."]}}, {"method": "r²SCAN+rVV10", "program": "our DFT code", "values": {"band gap": 0.0}, "magnetic_order": "ferromagnetic, undecided", "vCPU_hours": 136, "longest_run": "Our DFT code, r²SCAN+rVV10 single point (146 atoms, 32 k-points, spin-polarised, light settings): 21 min on 16 vCPUs (Intel Xeon)", "notes_on_the_results": {"notes": ["r²SCAN+rVV10 also puts its one empty majority-spin 4f level at or just above the Fermi level, which closes any real gap or makes it far too narrow.", "The density of states at the Fermi level, averaged over about 0.1 eV, is 0.57 per eV per atom. Its spin polarisation is 100%, in favour of the majority spin. It is a half-metal: the minority spin has a gap of 4.37 eV, with the Fermi level 0.91 eV above the gap's lower edge. But r²SCAN puts europium's filled 4f states too high, which often closes a gap, and makes what is said of the two spins unreliable."]}}], "hybrid functionals": []}, "without_a_value": [{"methods": ["SCAN in VASP"], "why": "Our set-up doesn't run it."}, {"methods": ["AM05 in VASP", "BEEF-vdW in VASP", "vdW-DF2 in VASP", "rev-vdW-DF2 in VASP", "optB86b-vdW in VASP", "optB88-vdW in VASP", "vdW-DF-cx in VASP", "vdW-DF3-opt2 in VASP", "rVV10 in VASP", "LAK in VASP", "r²SCAN in VASP", "HSE06 in our DFT code", "HSE06+D3 in our DFT code", "PBE0 in our DFT code", "B3LYP in our DFT code", "r²SCAN0 in our DFT code"], "why": "It gave no result. It was stopped before it finished."}, {"methods": ["HSEsol in our DFT code"], "why": "It gave no result. The electrons did not reach self-consistency."}, {"methods": ["revTPSS in VASP"], "why": "Our set-up doesn't run it."}, {"methods": ["MS2 in VASP"], "why": "Our set-up doesn't run it."}, {"methods": ["OFR2 in VASP"], "why": "Our set-up doesn't run it."}], "notes_on_the_results": {"notes_on_several_methods": [{"methods": ["LDA", "BLYP", "PBEsol", "revPBE", "RPBE", "revPBE+D3", "r²SCANh"], "note": "Functionals also tend to put its one empty majority-spin 4f level too low, which can make a gap far too narrow."}]}}